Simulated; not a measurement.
{"formula": "FeRhSe2", "space_group": "P-4m2", "property": "relaxed structure and formation energy", "method": {"name": "r²SCAN+rVV10", "program": "dft", "known_error": "On layered crystals in our tests, it missed measured formation enthalpies by 0.08 eV per atom and volumes by 1.9% on average. Its competing phases and elements may have used any of our builds. Put on one zero, their energies agreed within 0.13 meV per atom in nine of ten, but about one magnetic run in fifty ended in another state."}, "notes": ["A learned potential took the relaxation's first steps, and DFT finished it. No distortion of lower symmetry was looked for, except any that an order of spins or orbitals brings, so the crystal may be unstable against one.", "The hull is built from a list of measured and predicted phases of these elements, in the same method. Most of those were relaxed by a learned potential and then loosely by DFT, which in a few left the potential's cell as it was.", "In our tests the cohesive energies of 22 transition metals missed by 0.4 eV per atom on average, and a compound carries its elements' errors in proportion.", "The states at the Fermi level are averaged over about 0.1 eV.", "Our list of phases has no other structure of this formula, so none was compared.", "Without a U, r²SCAN+rVV10 can turn an insulating sulfide or selenide with moments into a metal, as r²SCAN did GaV₄S₈ in our tests, though most such metals had no gap in HSE06 either.", "r²SCAN+rVV10 can give a metal moments that are too large, or that the real one lacks, and can choose the wrong order."], "values": {"formation_energy_eV_per_atom": -0.295, "energy_above_hull_meV_per_atom": 142, "cohesive_energy_eV_per_atom": 4.33, "band_gap_eV": 0.0, "states_at_fermi_level_per_eV_per_atom": 0.36, "unenhanced_sommerfeld_coefficient_mJ_per_K2_per_mol_of_atoms": 0.86, "density_g_per_cm3": 6.57, "volume_Å3_per_atom": 20.0, "magnetic_order": "antiferromagnetic", "kind_of_order_is_decided_in_this_method": true, "net_moment_μB_per_formula_unit": 0.0, "dimensions_of_bonding": 2, "is_polar": false, "nearest_neighbours_Å": {"Fe–Se": 2.45, "Rh–Se": 2.45}, "neighbours": {"Fe": "4 Se at 2.45 Å and 4 Rh at 2.65 Å [FeSe₄ tetrahedron, angles 100 to 114°]", "Rh": "4 Se at 2.45 Å and 4 Fe at 2.65 Å [RhSe₄ tetrahedron, angles 100 to 114°]", "Se": "2 Fe at 2.45 Å and 2 Rh at 2.45 Å"}, "shortest_distances_of_other_pairs_Å": {"Fe–Fe": 3.75, "Rh–Rh": 3.75}, "lowest_mixture_of_other_formulas": [{"formula": "Rh2Se3", "space_group": "Pbcn", "share_of_atoms": 0.526, "formation_energy_eV_per_atom": -0.523, "structure_is_from": "the Materials Project"}, {"formula": "FeSe", "space_group": "P4/nmm", "share_of_atoms": 0.368, "formation_energy_eV_per_atom": -0.382, "structure_is_from": "the Materials Project"}, {"formula": "Fe5Rh3", "space_group": "Cmmm", "share_of_atoms": 0.105, "formation_energy_eV_per_atom": -0.204, "structure_is_from": "Alexandria"}], "energy_above_that_mixture_meV_per_atom": 142}, "structure": {"cell": {"a": 3.754, "c": 5.677}, "sites": [["Fe", "1a", 0, 0, 0], ["Rh", "1b", 0.5, 0.5, 0], ["Se", "2g", 0, 0.5, 0.2775]], "relaxed_in": "r²SCAN+rVV10", "before_relaxation": {"source": "a calculated one from the Alexandria database", "space_group": "P-4m2", "cell": {"a": 3.843, "c": 5.67}, "sites": [["Fe", "1a", 0, 0, 0], ["Rh", "1b", 0.5, 0.5, 0], ["Se", "2g", 0, 0.5, 0.2497]]}}, "notes_on_the_results": {"notes": ["Through its 4 Se, Fe shares edges with 4 Rh, and corners with 4 Fe (Fe–Se–Fe 100°). Through its 4 Se, Rh shares edges with 4 Fe, and corners with 4 Rh (Rh–Se–Rh 100°).", "The strongest bonds, judged by their lengths, form layers, and the shortest contact between those is Se–Se at 3.66 Å.", "The formation energy is relative to ferromagnetic bcc Fe, fcc Rh and trigonal Se.", "In its magnetic order, a distortion strains the crystal by up to 0.3% and shifts atoms by up to 0.05 Å, which is averaged out in the structure that is given. Before that averaging, Fe has 4 Se (2 at 2.42 and 2 at 2.48 Å)."]}, "run_times": {"relaxation_and_ground_state": ["The learned potential PET-OMat, first guess at the structure, which DFT may not use (4 atoms): 9 s on 4 vCPUs (AMD EPYC).", "r²SCAN+rVV10 single point, 13 runs: from 7 s (4 atoms, 216 k-points, spin-polarised, light settings) to 18 s (8 atoms, 288 k-points, spin-polarised, light settings) on 4 vCPUs (AMD EPYC), summing to 2.8 min.", "r²SCAN+rVV10 single point, 6 runs (spin-polarised, light settings): from 7 s (8 atoms, 288 k-points) to 31 s (16 atoms, 216 k-points) on 16 vCPUs (AMD EPYC), summing to 98 s.", "r²SCAN+rVV10 relaxation, 5 runs (spin-polarised): from 18 s (4 atoms, 490 k-points, 11 steps) to 45 s (8 atoms, 600 k-points, 6 steps) on 16 vCPUs (AMD EPYC), summing to 2.4 min.", "r²SCAN+rVV10 relaxation (4 atoms, 490 k-points, 7 steps): 16 s on 4 vCPUs (AMD EPYC).", "r²SCAN+rVV10 single point with band energies (8 atoms, 600 k-points, bands at 226 k-points, spin-polarised): 34 s on 16 vCPUs (AMD EPYC).", "Together these used 87 vCPU-minutes."]}}